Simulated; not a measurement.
{"formula": "Sr3SnH2", "space_group": "Cmcm", "property": "band gap", "method": {"name": "HSE06, without phonons or spin–orbit coupling, but for the values that name the coupling", "program": "dft", "known_error": "In our tests on 27 semiconductors to which it gave under 1 eV, HSE06 missed the measured gap by 0.2 eV on average."}, "notes": ["The change that spin–orbit coupling makes to the gap is from HSE06 made self-consistent with it."], "structure": {"cell": {"a": 9.467, "b": 12.247, "c": 5.518}, "sites": [["Sr", "4c", 0, 0.1105, 0.25], ["Sr", "8g", 0.2014, 0.3861, 0.25], ["Sn", "4c", 0, 0.6967, 0.25], ["H", "8e", 0.1527, 0, 0]], "relaxed_in": "r²SCAN+rVV10", "starting_structure": "a calculated one, made by putting other elements into a structure from the Materials Project or the Crystallography Open Database and relaxing it with the learned potential PET-OMat"}, "values": {"band_gap_eV": 0.56, "gap_type": "direct", "valence_top_at": "Γ", "conduction_bottom_at": "Γ", "least_direct_gap_eV": 0.56, "band_gap_with_spin_orbit_eV": 0.52, "least_direct_gap_with_spin_orbit_eV": 0.52}, "ground_state": {"method": "r²SCAN+rVV10", "program": "dft", "energy_above_hull_meV_per_atom": 3, "band_gap_eV": 0.42, "band_gap_with_spin_orbit_eV": 0.39, "magnetic_order": "none"}, "run_times": {"this_property": ["HSE06 single point with band energies (12 atoms, 54 k-points, bands at 4 k-points): 42 s on 16 vCPUs (Intel Xeon).", "HSE06 single point (12 atoms, 3×3×3 k-mesh): 8 s on 16 vCPUs (AMD EPYC).", "HSE06+SOC single point (12 atoms, 3×3×3 k-mesh): 88 s on 16 vCPUs (Intel Xeon).", "Together these used 37 vCPU-minutes."]}}